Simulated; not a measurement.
{"guest": "Ru", "face": "ε-TaN(10-11)", "about": "Ru in place of Ta, from the face inwards. That bears on whether it gathers at the face of a growing film of TaN, or is buried in it. The face was cut from the crystal with a = 5.21, c = 2.91 Å, with N outermost.", "method": "Plane-wave PAW DFT in VASP 6.6.1, with its usual datasets at 450 eV. rev-vdW-DF2 made the structures, from the proposals of the learned potential PET-MAD. RPBE, BEEF-vdW and r²SCAN+rVV10 are single points on those, with all lengths scaled to each one's own lattice. The face is an ideal one, in a small cell with no other defect, and energies are electronic unless they say otherwise. The slab is Ta45N45, 11.6 Å thick with its lowest 33 atoms held, in a cell of 0.84 nm² by 25.2 Å. Its k-mesh is 2×2 shifted for structures and 4×4 shifted for energies, which are extrapolated from a Gaussian smearing of 0.2 eV, and have a dipole correction. The slab's runs have no spin, and each state was tested for a magnet from one start in rev-vdW-DF2. Against rev-vdW-DF2's, lengths are +0.8% in RPBE, +0.4% in BEEF-vdW, -0.2% in r²SCAN+rVV10. The guest is counted from solid Ru, and the atom that it replaces from solid Ta, which needn't be in equilibrium with this compound.", "search": "One Ta atom was replaced in each of 4 of its planes, which belong to 2 unlike sublattices. Energies are compared within each. At each site, PET-MAD relaxed 32 starts up to 1.5 Å off the site, and DFT the lowest one or two that stayed within 2.4 Å of it and left the other atoms on theirs. Any structure in which whole planes of the film had slid was set aside, even if lower, since these values are for the unfaulted film. The guest may be lower between the atoms, on top of the face, or where a neighbour has filled the site, none of which is sought here, and nor is any barrier.", "known_errors": ["Our check against measurements, mostly quoted ones, had only lone atoms in pure metals, with no halogen and only two on a lattice site. It added the interstitials' zero-point energies. For the deepest H's energy against the enthalpy of solution in the bulk, in 14 cases (H), rev-vdW-DF2 was off by a mean 0.11 eV (24% of their mean size), and by 21% in the changes between them, which met our mark. The first figure is 42% in RPBE, 52% in BEEF-vdW and 23% in r²SCAN+rVV10. For the face's state against the deepest, beside the enthalpy of segregation, in 15 cases (C, S, Si and H), rev-vdW-DF2 was off by a mean 0.29 eV (23% of their mean size), and by 56% in the changes between them, which missed our mark. The first figure is 25% in RPBE, 25% in BEEF-vdW and 30% in r²SCAN+rVV10. Those on a lattice site were off by 0.70 eV (50%) and 0.75 eV (79%), against measurements that we had marked beforehand as weak.", "In random samples, the differences between a case's states and tops moved by a mean 0.01 eV (1% of their mean size) and at most 0.10 eV, in 174 cases, with two more k-points each way in rev-vdW-DF2. Lone atoms' formation energies then moved by a mean 0.01 eV (1% of their mean size) and at most 0.14 eV, in 171 cases. The Bader charges' grid wasn't tested.", "Our DFT code, a second code with its own datasets, differed on the energies between states and tops by a mean 0.02 eV (1% of their mean size) and at most 0.14 eV, in 122 cases, and in r²SCAN+rVV10 by a mean 0.02 eV (1% of their mean size) and at most 0.15 eV, in 122 cases. It didn't repeat the formation energies.", "On lattice sites, a larger slab moved those differences in rev-vdW-DF2 by a mean 0.11 eV (13% of their mean size) and at most 0.53 eV, in 18 cases, and the formation energies by a mean 0.09 eV (5% of their mean size) and at most 0.59 eV, in 20 cases.", "Between the atoms, a larger slab moved those differences in rev-vdW-DF2 by a mean 0.08 eV (4% of their mean size) and at most 0.37 eV, in 9 cases, and the formation energies by a mean 0.05 eV (4% of their mean size) and at most 0.20 eV, in 9 cases.", "With three times the starts, on the same potential, 1 of 119 states and 1 of 15 tops were new or over 0.05 eV lower."], "sites": [{"site_under_the_outermost_atoms_Å": 0.6, "sublattice": "A", "the_guest_lies": "in the site", "formation_energy_eV": {"rev-vdW-DF2": 2.08, "RPBE": 1.92, "BEEF-vdW": 1.88, "r²SCAN+rVV10": 2.16, "range": "0.28 eV, 14% of their mean size", "signs": "agree"}, "energy_over_that_at_3.7_Å_eV": {"rev-vdW-DF2": -2.23, "RPBE": -2.12, "BEEF-vdW": -2.17, "r²SCAN+rVV10": -2.31, "range": "0.19 eV, 9% of their mean size", "signs": "agree"}, "in_rev-vdW-DF2": {"move_off_the_site_Å": 0.22, "height_over_the_clean_face's_outermost_atoms_Å": -0.73, "nearest_neighbours_Å": {"N": [2.04, 2.05, 2.1, 2.36], "Ta": [2.75, 2.86, 2.92, 3.03, 3.07]}, "bader_charge_e": 0.36, "largest_move_of_a_film_atom_Å": 0.09, "it_and_its_neighbours_Å": "Ru 0.00 0.00 -0.73; N 0.05 1.92 -0.04; N -0.87 0.71 -2.44; N 0.86 -1.58 -1.81; N -1.85 -1.47 -0.87; Ta -1.04 -1.39 -2.87; Ta 2.76 -0.52 -1.22; Ta -1.53 2.44 -1.22; Ta 0.83 1.31 -3.33; Ta 1.68 2.56 -0.88"}}, {"site_under_the_outermost_atoms_Å": 0.9, "sublattice": "B", "the_guest_lies": "in the site", "formation_energy_eV": {"rev-vdW-DF2": 2.11, "RPBE": 1.97, "BEEF-vdW": 1.96, "r²SCAN+rVV10": 2.23, "range": "0.27 eV, 13% of their mean size", "signs": "agree"}, "energy_over_that_at_3.3_Å_eV": {"rev-vdW-DF2": -0.88, "RPBE": -0.88, "BEEF-vdW": -0.92, "r²SCAN+rVV10": -0.9, "range": "0.04 eV, 4% of their mean size", "signs": "agree"}, "in_rev-vdW-DF2": {"move_off_the_site_Å": 0.32, "height_over_the_clean_face's_outermost_atoms_Å": -1.12, "nearest_neighbours_Å": {"N": [2.02, 2.04, 2.17], "Ta": [2.54, 3.0, 3.0]}, "bader_charge_e": 0.21, "largest_move_of_a_film_atom_Å": 0.1, "it_and_its_neighbours_Å": "Ru 0.00 0.00 -1.12; N -1.66 -0.45 -0.07; N 1.85 -0.81 -0.88; N 0.13 2.05 -1.80; Ta -0.76 -1.02 -3.31; Ta 1.16 -2.76 -1.22; Ta -1.77 -2.35 -0.54"}}, {"site_under_the_outermost_atoms_Å": 3.3, "sublattice": "B", "the_guest_lies": "in the site", "formation_energy_eV": {"rev-vdW-DF2": 3.0, "RPBE": 2.85, "BEEF-vdW": 2.88, "r²SCAN+rVV10": 3.13, "range": "0.28 eV, 9% of their mean size", "signs": "agree"}, "in_rev-vdW-DF2": {"move_off_the_site_Å": 0.26, "height_over_the_clean_face's_outermost_atoms_Å": -3.52, "nearest_neighbours_Å": {"N": [2.04, 2.05, 2.07], "Ta": [2.65, 3.12]}, "bader_charge_e": 0.15, "largest_move_of_a_film_atom_Å": 0.07, "it_and_its_neighbours_Å": "Ru 0.00 0.00 -3.52; N 1.75 -1.02 -3.31; N -1.64 -0.47 -2.38; N 0.05 1.94 -4.26; Ta -0.84 -1.16 -5.76; Ta 0.91 1.39 -0.87"}}, {"site_under_the_outermost_atoms_Å": 3.7, "sublattice": "A", "the_guest_lies": "in the site", "formation_energy_eV": {"rev-vdW-DF2": 4.32, "RPBE": 4.03, "BEEF-vdW": 4.05, "r²SCAN+rVV10": 4.47, "range": "0.44 eV, 10% of their mean size", "signs": "agree"}, "in_rev-vdW-DF2": {"move_off_the_site_Å": 0.6, "height_over_the_clean_face's_outermost_atoms_Å": -3.75, "nearest_neighbours_Å": {"N": [2.08, 2.1, 2.1, 2.11], "Ta": [2.65, 2.85, 2.88, 2.92, 2.95, 2.96]}, "bader_charge_e": 0.48, "largest_move_of_a_film_atom_Å": 0.1, "it_and_its_neighbours_Å": "Ru 0.00 0.00 -3.75; N 1.16 1.67 -3.30; N -1.50 -1.38 -4.25; N 0.22 0.31 -5.81; N -0.62 -0.10 -1.73; Ta -2.50 -0.02 -2.85; Ta -0.54 2.76 -3.30; Ta -1.46 1.43 -5.78; Ta 1.30 0.92 -1.31; Ta 1.85 1.67 -5.34; Ta -0.46 -1.72 -6.12"}}], "run_times": ["rev-vdW-DF2 single points on a crystal at several volumes in VASP, 3 runs (1 to 6 atoms): 370 to 472 s each on 16 vCPUs (AMD EPYC).", "RPBE single points on a crystal at several volumes in VASP, 3 runs (1 to 6 atoms): 25 to 100 s each on 16 vCPUs (AMD EPYC).", "BEEF-vdW single points on a crystal at several volumes in VASP, 3 runs (1 to 6 atoms): 384 to 478 s each on 16 vCPUs (AMD EPYC).", "r²SCAN+rVV10 single points on a crystal at several volumes in VASP, 3 runs (1 to 6 atoms): 97 to 345 s each on 16 vCPUs (AMD EPYC, Intel Xeon).", "a search with the learned potential PET-MAD, 5 runs (90 atoms): 55 to 93 s each on 16 vCPUs (AMD EPYC, Intel Xeon).", "rev-vdW-DF2 relaxation of a slab in VASP, with the learned potential PET-MAD choosing the steps, 8 runs (90 atoms): 558 to 1,982 s each on 16 vCPUs (AMD EPYC, Intel Xeon).", "rev-vdW-DF2 single point on a slab in VASP, with Bader's charges by critic2, 5 runs (90 atoms): 1,160 to 1,207 s each on 16 vCPUs (AMD EPYC, Intel Xeon).", "RPBE, BEEF-vdW and r²SCAN+rVV10 single points on a slab in VASP, 5 runs (90 atoms): 3,050 to 6,245 s each on 16 vCPUs (AMD EPYC, Intel Xeon).", "rev-vdW-DF2 test for spin in VASP, 5 runs (90 atoms): 1,182 to 1,787 s each on 16 vCPUs (AMD EPYC, Intel Xeon)."]}